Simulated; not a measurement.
{"formula": "Sr2Rh4ZnSb3", "space_group": "P-4m2", "property": "relaxed structure and formation energy", "method": {"name": "r²SCAN", "program": "dft", "known_error": "On compounds other than oxides and halides in our tests, it missed measured formation enthalpies by 0.06 eV per atom and volumes by 1.6% on average. Its competing phases and elements may have used any of our builds. Put on one zero, their energies agreed within 0.13 meV per atom in nine of ten, but about one magnetic run in fifty ended in another state."}, "notes": ["A learned potential took the relaxation's first steps, and DFT finished it. No distortion of lower symmetry was looked for, except any that an order of spins or orbitals brings, so the crystal may be unstable against one.", "The values with spin–orbit coupling rest on a further run, with no atom moved. All the others leave it out.", "The hull is built from a list of measured and predicted phases of these elements, in the same method. Most of those were relaxed by a learned potential and then loosely by DFT, which in a few left the potential's cell as it was.", "In our tests the cohesive energies of 22 transition metals missed by 0.4 eV per atom on average, and a compound carries its elements' errors in proportion.", "The states at the Fermi level are averaged over about 0.1 eV.", "A label such as Rh1 counts that element's sites, in the structure's order.", "Our list of phases has no other structure of this formula, so none was compared."], "structure": {"cell": {"a": 4.446, "c": 10.702}, "sites": [["Sr", "2g", 0, 0.5, 0.2559], ["Rh", "1a", 0, 0, 0], ["Rh", "1b", 0.5, 0.5, 0], ["Rh", "2g", 0, 0.5, 0.6237], ["Zn", "1c", 0.5, 0.5, 0.5], ["Sb", "1d", 0, 0, 0.5], ["Sb", "2g", 0, 0.5, 0.8663]], "relaxed_in": "r²SCAN", "before_relaxation": {"source": "a calculated one from the Alexandria database", "space_group": "P-4m2", "cell": {"a": 4.449, "c": 10.911}, "sites": [["Sr", "2g", 0, 0.5, 0.2567], ["Rh", "1a", 0, 0, 0], ["Rh", "1b", 0.5, 0.5, 0], ["Rh", "2g", 0, 0.5, 0.6261], ["Zn", "1c", 0.5, 0.5, 0.5], ["Sb", "1d", 0, 0, 0.5], ["Sb", "2g", 0, 0.5, 0.8662]]}}, "values": {"formation_energy_eV_per_atom": -0.748, "energy_above_hull_meV_per_atom": 2, "cohesive_energy_eV_per_atom": 4.19, "band_gap_eV": 0.0, "states_at_fermi_level_per_eV_per_atom": 0.66, "unenhanced_sommerfeld_coefficient_mJ_per_K2_per_mol_of_atoms": 1.55, "density_g_per_cm3": 7.99, "volume_Å3_per_atom": 21.16, "magnetic_order": "none", "formation_energy_with_spin_orbit_eV_per_atom": -0.743, "band_gap_with_spin_orbit_eV": 0.0, "states_at_fermi_level_with_spin_orbit_per_eV_per_atom": 0.66, "dimensions_of_bonding": 3, "is_polar": false, "nearest_neighbours_Å": {"Rh–Sb": 2.59, "Rh–Zn": 2.59, "Sr–Rh": 3.4}, "neighbours": {"Sr": "8 Rh (4 at 3.40 and 4 at 3.53 Å), 6 Sb (4 at 3.41 and 2 at 3.43 Å) and 2 Zn at 3.43 Å", "Rh1 and Rh2": "4 Sb at 2.64 Å, 4 Rh at 3.14 Å and 4 Sr at 3.53 Å", "Rh3": "2 Zn at 2.59 Å, 3 Sb (2 at 2.59 and 1 at 2.60 Å) and 4 Sr at 3.40 Å", "Zn": "4 Rh at 2.59 Å, 4 Sb at 3.14 Å and 4 Sr at 3.43 Å [distorted cuboctahedron]", "Sb1": "4 Rh at 2.59 Å, 4 Zn at 3.14 Å and 4 Sr at 3.43 Å", "Sb2": "5 Rh (1 at 2.60 and 4 at 2.64 Å) and 4 Sr at 3.41 Å"}, "lowest_mixture_of_other_formulas": [{"formula": "SrRh2Sb2", "space_group": "P4/nmm", "share_of_atoms": 0.4, "formation_energy_eV_per_atom": -0.785, "structure_is_from": "OQMD"}, {"formula": "SrRhSb", "space_group": "P2_1/c", "share_of_atoms": 0.36, "formation_energy_eV_per_atom": -0.875, "structure_is_from": "Alexandria"}, {"formula": "Rh6Zn5Sb", "space_group": "Immm", "share_of_atoms": 0.24, "formation_energy_eV_per_atom": -0.505, "structure_is_from": "Alexandria"}], "energy_above_that_mixture_meV_per_atom": 2}, "notes_on_the_results": {"notes": ["The formation energy is relative to fcc Sr (ferromagnetic in r²SCAN, unlike the real metal; the moments lower that metal by about 8 meV per Sr atom), fcc Rh, hcp Zn and rhombohedral Sb.", "No lower state came from starting with parallel or opposed spins."]}, "run_times": {"relaxation_and_ground_state": ["The learned potential PET-MAD, first guess at the structure, which DFT may not use (10 atoms): 17 s on 4 vCPUs (AMD EPYC).", "r²SCAN single point, 8 runs: from 12 s (10 atoms, 144 k-points, light settings) to 67 s (20 atoms, 72 k-points, spin-polarised, light settings) on 4 vCPUs (AMD EPYC), summing to 3.9 min.", "r²SCAN single point, 2 runs (20 atoms, 72 k-points, spin-polarised, light settings): 35 s each on 16 vCPUs (AMD EPYC).", "r²SCAN relaxation (10 atoms, 196 k-points, 4 steps): 10 s on 16 vCPUs (AMD EPYC).", "r²SCAN single point with band energies (10 atoms, 200 k-points, bands at 121 k-points): 18 s on 16 vCPUs (AMD EPYC).", "r²SCAN single point with density of states (10 atoms, 147 k-points, 1,176-point k-mesh for the density of states): 17 s on 16 vCPUs (AMD EPYC).", "r²SCAN+SOC single point with density of states (10 atoms, 147 k-points, 1,176-point k-mesh for the density of states): 43 s on 16 vCPUs (AMD EPYC).", "Together these used 59 vCPU-minutes."]}}